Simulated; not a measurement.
{"step": "Co(CH3NC(CH2)NCH3)* → Co* + CH3NC(CH2)NCH3*", "face": "CoSi₂(111)", "about": "Part of a network of reactions for the thermal atomic layer deposition of CoSi2 on itself. The slab was cut from the crystal at rev-vdW-DF2's lattice (a = 5.349 Å), and is 10.7 Å thick, with its lowest 50% of atoms held and Si outermost. In rev-vdW-DF2 it had the lowest surface energy of 18 endings of 9 low-index faces that aren't polar, each in its smallest cell, at chemical potentials midway between those of the film's equilibria with its two neighbouring solids. In rev-vdW-DF2's tests of this slab with Cl, CO and an adatom, a finer k-mesh than the energies' moved an energy of adsorption by up to 0.02 eV (1.6%), a wider cell (where the site was the same) by 0.01 eV (1.2%), and more held layers by 0.09 eV (7.5%), where the percentages are of those energies' mean size.", "method": "Plane-wave PAW DFT in our DFT code. rev-vdW-DF2 made the structures and vibrations, from starts that learned potentials proposed, and r²SCAN+rVV10, optB88-vdW and RPBE are single points on those structures. optB88-vdW is close kin to rev-vdW-DF2, so their agreement shows little, and RPBE has no dispersion, so it binds large fragments too weakly. A star marks what is adsorbed. Each fragment is alone in its cell on a clean face, where a film that grows is crowded and rough. Energies are electronic, with no zero-point energy unless they say so. The slab is Co36Si72, with its lowest 54 atoms held, in a cell of 1.12 nm² by 27.5 Å, with a dipole correction. Its k-mesh is 2×2 shifted for structures and 3×3 shifted for energies, which are extrapolated from a Gaussian smearing of 0.2 eV. Each energy had a search for lower electronic states. rev-vdW-DF2's also tested for a magnet, and the other methods have spin only where it found one. Wavenumbers are with the slab held still, so by the reduced mass the stretch of a bond to one of its atoms is too low, by up to about half where that atom is much the lighter. Reactants and products are each at their lowest found, and apart, from runs that aren't among those timed here. Atoms count as bonded within 1.22 times the sum of their covalent radii plus 0.1 Å, and hollows of different stacking aren't told apart.", "search": "The learned potential PET-MAD began 32 scans, and refined the lowest, which it also tried at 24 other places. Another learned potential climbed from 32 copies of the lowest tops. DFT tried 2 of the lowest paths, and a lower one may exist. Moves between sites and conformers are taken to be faster than the step. One calculator jumped between all these structures, which is the likely cause of any warning on its trajectory's energy.", "known_errors": ["Against 15 barriers of small molecules on Ru, Rh, Ir and NiAl, derived from measurements (three are those of functionals that match molecular beams, one of them RPBE), the mean absolute error was 0.41 eV (46% of the mean size) in rev-vdW-DF2, 0.50 (55%) in r²SCAN+rVV10, 0.35 (39%) in optB88-vdW and 0.16 (18%) in RPBE. On average rev-vdW-DF2 put the 7 from the gas 0.56 eV (77%) too low, the 5 splittings on the surface 0.29 eV (31%) too low and the 3 recombinations 0.28 eV (22%) too high. In rev-vdW-DF2, 29 differences between them of over 0.2 eV (0.87 on average) were 58% off, and 86% had the right sign. So rev-vdW-DF2 missed our pass mark (0.2 eV and 25%, with differences under 50% off and 85% right in sign). RPBE met it. Trends between faces are barely tested. No measured case had a halogen, a precursor or a large ligand, or was on Mo or a silicide.", "In all 26 whole reactions that were checked against tabulated enthalpies (of metal halides, carbonyls and RuO₄), all four methods put the way from the gaseous precursor to the film too far uphill, by a mean 1.6 to 1.9 eV a molecule (47% to 57% of the mean size). Their spread doesn't show this error, and how it's shared among the steps is unknown.", "A random 162 steps were searched again on PET-MAD alone, about three times as hard and from another seed. In rev-vdW-DF2 its top was over 0.1 eV lower (about 14% of a typical barrier) in 24, and that much higher in 11. Only 10 of the lower ones were converged saddles that lead to the products, and those were at most 0.5 eV lower.", "As a test of the program alone, VASP made r²SCAN+rVV10 single points on the same structures for 1099 steps of smaller fragments without spin. Its barriers differed from our DFT code's by a mean 0.004 eV (0.6% of their mean size), and by at most 0.03."], "outcome": "In DFT a rough band between a minimum of the reactants and one of the products showed no saddle above both, so the top is the highest minimum on it.", "top_above_the_reactants_eV": {"rev-vdW-DF2": 0.14, "r²SCAN+rVV10": 0.06, "optB88-vdW": 0.13, "RPBE": 0.1, "range": "0.08 eV, 74% of their mean size (0.08 eV without RPBE)"}, "reaction_energy_eV": {"rev-vdW-DF2": -0.28, "r²SCAN+rVV10": -0.51, "optB88-vdW": -0.3, "RPBE": -0.4, "range": "0.23 eV, 62% of their mean size (0.23 eV without RPBE)", "signs": "agree"}, "rates": {"about": "By transition-state theory, at kT/h over the highest in free energy of the top and the two sides, with no tunnelling, diffusion or count of equivalent paths. Where two fragments meet, a constant is per site, and is to be multiplied by both coverages. The adsorbate's atoms vibrate harmonically on a rigid slab, with imaginary modes and those under 50 cm⁻¹ raised to that, which understates the entropy of what is loosely bound.", "°C": [200, 300, 400], "forward": {"rev-vdW-DF2_zero_point_change_to_the_top_eV": -0.01, "rev-vdW-DF2_prefactor_over_the_top_at_300_°C_per_s": "1.2e+13", "log10_rate_constant_per_s": {"rev-vdW-DF2": [11.6, 11.9, 12.2], "r²SCAN+rVV10": [12.5, 12.7, 12.8], "optB88-vdW": [11.7, 12.0, 12.3], "RPBE": [12.0, 12.3, 12.5], "range": [0.9, 0.8, 0.6], "range_without_RPBE": [0.9, 0.8, 0.6]}}, "backward": {"rev-vdW-DF2_zero_point_change_to_the_top_eV": -0.01, "rev-vdW-DF2_prefactor_over_the_top_at_300_°C_per_s": "7.8e+12", "log10_rate_constant_per_s": {"rev-vdW-DF2": [8.4, 9.3, 9.9], "r²SCAN+rVV10": [6.9, 8.0, 8.8], "optB88-vdW": [8.3, 9.2, 9.8], "RPBE": [7.6, 8.6, 9.3], "range": [1.5, 1.3, 1.1], "range_without_RPBE": [1.5, 1.3, 1.1]}}}, "in_rev-vdW-DF2": {"apart": {"Co(CH3NC(CH2)NCH3)*": "Co to 3 Co and 4 Si; N to 1 Co and 1 Si; N to 1 Si", "Co*": "Co to 3 Co and 4 Si", "CH3NC(CH2)NCH3*": "N to 1 Si; N to 1 Co and 1 Si"}, "along_the_path": {"before": {"eV_against_the_top_on_the_structures_mesh": -0.15, "parting_Co1–N11_Å": 2.16, "bonded": "Co to 3 Co and 4 Si; N to 1 Co and 1 Si; N to 1 Si"}, "top": {"eV_against_the_top_on_the_structures_mesh": 0.0, "parting_Co1–N11_Å": 3.24, "bonded": "Co to 3 Co and 4 Si; C to 1 Si; N to 1 Co and 1 Si; N to 1 Si"}, "after": {"eV_against_the_top_on_the_structures_mesh": 0.0, "parting_Co1–N11_Å": 3.24, "bonded": "Co to 3 Co and 4 Si; C to 1 Si; N to 1 Co and 1 Si; N to 1 Si"}}, "at_the_top": {"bonds_to_the_slab_Å": {"Co1–Si(s)": [2.15, 2.23, 2.29, 2.35], "Co1–Co(s)": [2.44, 2.48, 2.54], "C2–Si(s)": [2.29], "N6–Si(s)": [1.83], "N6–Co(s)": [2.18], "N11–Si(s)": [1.87]}, "own_bonds_Å": {"C2–C5": 1.41, "C5–N6": 1.45, "N6–C7": 1.49, "C5–N11": 1.35, "N11–C12": 1.46}, "bader_charge_e": -1.64, "bader_charges_e": {"Co1": -0.36, "C2": -0.24, "C5": 0.77, "N6": -1.31, "C7": 0.3, "N11": -1.35, "C12": 0.32}, "work_function_eV": {"clean": 5.15, "with_it": 4.04}, "d_band_centre_of_the_bonded_atoms_when_clean_eV": -1.26, "moment_of_the_cell_μB": 0.57, "largest_move_of_a_slab_atom_Å": 0.27, "wavenumbers_cm-1": "86 122 150 166 207 216 223 229 232 249 267 272 286 361 376 510 622 697 735 828 876 937 1016 1066 1081 1097 1142 1153 1244 1339 1390 1403 1416 1427 1437 1451 1455 2912 2918 2979 2991 3013 3014 3036 3114", "structure_Å": "Co1 0.00 0.00 0.59; C2 5.10 0.16 2.08; H3 5.37 1.01 2.70; H4 5.74 -0.71 2.18; C5 3.72 -0.06 1.87; N6 3.21 -1.31 1.33; C7 2.56 -2.09 2.41; H8 3.29 -2.32 3.20; H9 2.19 -3.04 1.98; H10 1.71 -1.53 2.83; N11 2.80 0.92 1.93; C12 3.04 2.09 2.79; H13 3.21 1.76 3.82; H14 3.90 2.70 2.45; H15 2.14 2.73 2.76; Si(s) 0.16 -0.03 -1.55; Co(s) 2.05 -1.05 -0.49; Co(s) 0.10 2.17 -0.59; Co(s) -1.78 -1.10 -0.66; Si(s) 0.05 -2.24 0.14; Si(s) -1.90 1.11 0.21; Si(s) 2.01 1.17 0.26; Si(s) 5.70 1.02 0.04; Si(s) 4.02 -2.21 -0.04"}}, "run_times": ["a search for a fragment's poses with the learned potential PET-MAD (123 atoms): 1,113 s on 16 vCPUs (AMD EPYC).", "a search for a step's saddles with the learned potential PET-MAD (123 atoms): 1,635 s on 16 vCPUs (AMD EPYC).", "rev-vdW-DF2 search for a saddle and its ends in our DFT code, with the learned potential PET-MAD choosing the steps, 2 runs (123 atoms): 742 to 2,855 s each on 16 vCPUs (AMD EPYC).", "rev-vdW-DF2 relaxation of a slab in our DFT code (108 atoms): 32 s on 16 vCPUs (AMD EPYC).", "rev-vdW-DF2 single point on a slab in our DFT code, with a search for lower electronic states, 2 runs (108 atoms): 19 to 245 s each on 16 vCPUs (AMD EPYC).", "r²SCAN+rVV10 single point on a slab in our DFT code, with a search for lower electronic states (108 atoms): 115 s on 16 vCPUs (AMD EPYC).", "optB88-vdW single point on a slab in our DFT code, with a search for lower electronic states (108 atoms): 45 s on 16 vCPUs (AMD EPYC).", "RPBE single point on a slab in our DFT code, with a search for lower electronic states (108 atoms): 34 s on 16 vCPUs (AMD EPYC).", "searches for saddles and their ends with a learned potential, and not DFT (123 atoms): 42 s on one shared H100.", "rev-vdW-DF2 single point on a slab in our DFT code, with a search for lower electronic states (123 atoms): 179 s on 32 vCPUs (AMD EPYC).", "r²SCAN+rVV10 single point on a slab in our DFT code, with a search for lower electronic states (123 atoms): 439 s on 32 vCPUs (AMD EPYC).", "optB88-vdW single point on a slab in our DFT code, with a search for lower electronic states (123 atoms): 264 s on 32 vCPUs (AMD EPYC).", "RPBE single point on a slab in our DFT code, with a search for lower electronic states (123 atoms): 563 s on 32 vCPUs (Intel Xeon).", "rev-vdW-DF2 force constants of an adsorbate by finite differences in our DFT code, 3 runs (123 atoms): 748 to 1,282 s each on 16 vCPUs (AMD EPYC)."]}